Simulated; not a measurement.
{"formula": "CaBeNbN3", "space_group": "P2_1/m", "property": "spin–orbit splittings at the band edges", "method": {"name": "r²SCAN with spin–orbit coupling", "program": "dft", "known_error": "In our tests on 11 semiconductors with no atom heavier than tellurium, r²SCAN's split-off energies were typically 5% under the measured ones (in Carrier and Wei, arXiv:cond-mat/0403409), while its gaps are usually too narrow, and its spin splittings have had only one test against measurement (Sakano et al., arXiv:1205.3005)."}, "notes": ["The bands, and so the gap, were made self-consistent with spin–orbit coupling, with no atom moved.", "The crystal has an inversion, which with time reversal keeps every level twofold, so no band's spins are split.", "Coordinates of k are in the reciprocal axes of the conventional cell.", "The remaining notes are on the crystal's structure and ground state.", "The gap in r²SCAN is typically 20 to 30% too narrow, by our tests."], "values": {"r²SCAN_gap_without_the_coupling_eV": 1.15, "r²SCAN_gap_with_the_coupling_eV": 1.15, "valence_top_at": "zone-boundary point k = (0, 0, 0.5)", "conduction_bottom_at": "Γ", "valence_spin_splitting_meV": 0, "valence_spin_splitting_coefficient_α_eV_Å": 0, "conduction_spin_splitting_meV": 0, "conduction_spin_splitting_coefficient_α_eV_Å": 0}, "structure": {"cell": {"a": 6.725, "b": 3.108, "c": 6.826, "beta": 104.74}, "sites": [["Ca", "2e", 0.1897, 0.25, 0.2222], ["Be", "2e", 0.0789, 0.25, 0.5985], ["Nb", "2e", 0.6662, 0.25, 0.1716], ["N", "2e", 0.1309, 0.25, 0.8542], ["N", "2e", 0.5486, 0.25, 0.8403], ["N", "2e", 0.8259, 0.25, 0.4706]], "relaxed_in": "r²SCAN", "starting_structure": "a calculated one from the Alexandria database"}, "ground_state": {"method": "r²SCAN", "program": "dft", "energy_above_hull_meV_per_atom": 34, "magnetic_order": "none"}, "notes_on_the_results": {"notes": ["Without the coupling, neither edge is a threefold level that lies clear of the other bands, so no split-off energy is given."]}, "run_times": {"this_property": ["r²SCAN+SOC single point with band energies (12 atoms, 72 k-points, with a search for the band edges over many further k-points): 7 s on 16 vCPUs (Intel Xeon)."]}}